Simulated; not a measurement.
{"formula": "HfPt", "space_group": "Cmcm", "property": "relaxed structure and ground state", "method": {"name": "r²SCAN0", "program": "dft", "in_general": "The crystal is relaxed with density functional theory in a plane-wave PAW code, using r²SCAN0, a hybrid of r²SCAN with a quarter of exact exchange, with spin. DFT starts from a learned potential's guess (PET-MAD or PET-OMat) where that lies near the starting structure, and from the starting structure too where the guess goes far. A few collinear magnetic orders are tried wherever a moment survives, and the relaxation keeps the starting symmetry unless such an order lowers it. All this is at 0 K, for perfectly ordered crystals, without zero-point energy, spin–orbit coupling, a Hubbard U or long-range dispersion forces. Here r²SCAN relaxes each crystal first and searches its magnetic orders. r²SCAN0 then relaxes it again on a coarser k-mesh, and its energy is corrected to the usual mesh by the change that r²SCAN shows between the two. In HSE06, where we tested it, that leaves an error of about 2 meV per atom in an insulator, and up to 20 in a metal. Where both functionals give a crystal no moments and a gap of over 0.15 eV, and r²SCAN shows that the coarser mesh displaces its structure, that is corrected in the same way."}, "notes": ["r²SCAN0 began from r²SCAN's result, and ran on a coarser k-mesh. Its energy is corrected to the usual mesh by the change that r²SCAN shows between the two, which in a metal leaves it uncertain by 5 to 20 meV per atom."], "caution": "Some of these results are doubtful; see the notes after them.", "structure": {"cell": {"a": 3.327, "b": 10.348, "c": 4.292}, "sites": [["Hf", "4c", 0, 0.1418, 0.25], ["Pt", "4c", 0, 0.4084, 0.25]], "relaxed_in": "r²SCAN0", "starting_structure": "a calculated one from the Materials Project", "before_relaxation": {"space_group": "Cmcm", "cell": {"a": 3.37, "b": 10.32, "c": 4.263}, "sites": [["Hf", "4c", 0, 0.1423, 0.25], ["Pt", "4c", 0, 0.4069, 0.25]]}}, "values": {"volume_Å3_per_atom": 18.47, "density_g_per_cm3": 16.79, "band_gap_eV": 0.0, "magnetic_order": "none"}, "notes_on_the_results": {"notes": ["Relaxed HfPt: space group Cmcm, 4 atoms in the primitive cell, 18.47 Å³ per atom, 16.79 g/cm³", "Neighbours: Hf has 7 Pt (5 at 2.76 and 2 at 2.93 Å) and 6 Hf (2 at 3.33 and 4 at 3.52 Å). Pt has 7 Hf (5 at 2.76 and 2 at 2.93 Å) and 2 Pt at 2.86 Å.", "Formation energy: −1.403 eV per atom, from hcp Hf (space group P6_3/mmc) and fcc Pt (space group Fm-3m; taken without spin, since in our test a weakly magnetic state that lay 0.09 eV per atom lower on a coarse k-mesh couldn't be kept through a relaxation).", "Magnetism: no moments. No lower state with moments came from a search in r²SCAN, or from a start with high spins in r²SCAN0.", "r²SCAN had relaxed the crystal to 18.66 Å³ per atom.", "Band gap (r²SCAN0): none, so it is a metal."], "on_the_method": {"caveats": ["Formation energy: −1.403 eV per atom, from hcp Hf (space group P6_3/mmc) and fcc Pt (space group Fm-3m; taken without spin, since in our test a weakly magnetic state that lay 0.09 eV per atom lower on a coarse k-mesh couldn't be kept through a relaxation)."]}}, "run_times": {"this_calculation": ["r²SCAN single point, 6 runs (4 atoms): from 8 s (324 k-points) to 28 s (3,000 k-points) on 4 vCPUs (Intel Xeon), summing to 82 s.", "r²SCAN relaxation (4 atoms, 540 k-points, 5 steps): 4 s on one H100 GPU.", "r²SCAN relaxation (4 atoms, 3,000 k-points, 5 steps): 12 s on 16 vCPUs (AMD EPYC).", "r²SCAN0 single point, 3 runs (4 atoms, 324 k-points): from 2.5 min to 12 min (spin-polarised) on 16 vCPUs, summing to 20 min.", "r²SCAN0 single point, with its SCF unconverged, 2 runs (4 atoms, 324 k-points, spin-polarised): 19 min each on 16 vCPUs (AMD EPYC).", "r²SCAN0 relaxation (4 atoms, 324 k-points, 6 steps): 4.1 min on 16 vCPUs (AMD EPYC).", "Together these used 17 vCPU-hours and 4 s of an H100."]}}